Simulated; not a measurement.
{"material": "amorphous SiO₂/largely crystalline HfO₂ with an oxide layer of 75% Mg and 25% Y", "family": "dipole layers between amorphous silica and largely crystalline hafnia", "design": {"dopant": "Mg", "codopant": "Y", "share": 25}, "added_cations_1e14_per_cm2": {"Mg": 5.44, "Y": 1.81}, "method": "Learned potentials made this structure. NEP89 quenched the two films, and PET-MAD relaxed them, and then, with every mass set to 25 u, melted the middle of the stack at 5000 K, held it at 3200 K for 4.5 ps, cooled it to 1400 K in 9 ps and then to 100 K, and relaxed it. r²SCAN at 500 eV (PAW, Γ point, dipole correction) then relaxed it for up to 12 steps, towards 0.12 eV/Å. Atoms tagged 0 stayed where the potentials put them, and those tagged 2 moved as one body. The undoped stacks' and crystalline oxides' values were calculated beforehand in the DFT code, with the same PAW files. A threshold shift is the vacuum step of a blank, which is the same stack with a layer of HfO₂, less this stack's.", "check_against_measurements": "This method missed its check: for six elements, differences between mean shifts were 0.32 V off, where 0.25 was allowed and predicting no change gives 0.44. That supports a large change's direction, and not its size. The other quantities are unchecked. Measured with Y alone, in other stacks: −0.14 V for 0.1 nm of its oxide, and −0.22 V for 0.7 nm (Zheng et al., IEEE Transactions on Electron Devices, 2022).", "limits": "There is no silicon channel, gate metal or fixed charge, and the layer was put at the interface by hand. The potentials have no explicit long-range electrostatics. PET-MAD's energies favour large dipoles more than r²SCAN's do, so it probably exaggerates differences between layers. The slab's free faces can set its gap. The melt's height is fixed by an assumed volume for each oxide, which the added thickness mostly repeats.", "note": "This is one small glass. Its step scatters from glass to glass by 0.6 to 1.2 V, depending on the layer, so only the mean of many is a prediction. A state's shares are as the DFT code divides it among the atoms, and another division would give other shares.", "zero_of_the_shifts": "The blank only adds HfO₂ to HfO₂, which should shift nothing, yet its vacuum step lies 0.26 ± 0.05 V from that of the stack with no layer, for an unknown cause. So the zero of these shifts is unsure by about that much, and those from the blank were mostly more negative than the measured ones.", "threshold_shift_of_all_cells_V": {"mean": -0.3, "standard_error": 0.068, "cells": 128, "mean_from_the_stack_with_no_layer": -0.035}, "r2SCAN": {"vacuum_step_hafnia_less_silica_eV": -1.312, "slab_gap_eV": 4.3, "highest_filled_state_shares": {"Si": 0.0, "O": 0.93, "Hf": 0.02, "Mg": 0.03, "Y": 0.02}, "lowest_empty_state_shares": {"Si": 0.0, "O": 0.39, "Hf": 0.6, "Mg": 0.01, "Y": 0.0}, "threshold_shift_V": -0.483, "largest_force_left_eV_per_angstrom": 0.114, "dopants": {"Mg": {"effective_coordination_number": 4.09, "oxygen_bond_angstrom": 2.002, "share_of_its_oxygens_on_Si": 0.35, "share_of_its_oxygens_on_Hf": 0.75}, "Y": {"effective_coordination_number": 5.57, "oxygen_bond_angstrom": 2.288, "share_of_its_oxygens_on_Si": 0.18, "share_of_its_oxygens_on_Hf": 0.73}}, "Si_O_Si_bridges": 44, "oxygens_on_one_Si": 8, "O_O_bonds": 0}, "structure_from_the_learned_potentials": {"cell_angstrom": [10.5, 10.5, 28.0], "elements": "Si O O Si O O Si O O O O O O O O O O O Si Si O Si O O O O Si Si O O Si O O Si Si O Si O Si Si O O O O Si Si O O O O O O O Si Si O O O Si Si Si O O Si O O O Si O O O Si O O O O Hf O O O O Hf O O O O Hf O O O O O O Hf O Hf O O Hf O O O O Hf Hf Hf Hf Hf O Hf Hf Hf Hf O Hf Hf Hf O Hf O O O O Hf O Hf O O O O O O O O O O Hf O O Hf O Hf O O Mg Mg O O O O Mg O O Mg Y O Y Mg O Mg O", "tags": "00100110100011011001000010011011101100100111100001101101110010010111010111121121111211222212122221221222112121112122112211122111221212221122211211111111111111111", "positions_angstrom": [[9.808, 4.388, 5.964], [6.827, 3.411, 7.758], [0.36, 5.992, 9.67], [0.954, 9.727, 6.412], [6.502, 7.398, 5.416], [4.684, 6.638, 9.983], [2.961, 4.462, 9.145], [2.878, 5.903, 8.32], [8.461, 7.782, 9.735], [0.759, 0.532, 5.426], [5.803, 4.938, 5.968], [9.678, 7.114, 7.42], [4.541, 8.452, 13.857], [0.363, 0.994, 11.602], [9.866, 4.404, 7.579], [1.131, 8.616, 9.621], [6.504, 10.199, 14.608], [4.779, 7.23, 7.253], [6.358, 0.833, 6.4], [9.326, 0.744, 11.119], [8.28, 4.0, 5.57], [10.03, 7.358, 5.857], [0.396, 3.266, 5.472], [7.738, 0.859, 7.299], [5.323, 2.084, 10.187], [0.888, 8.255, 5.731], [6.811, 3.658, 6.162], [8.725, 8.184, 11.305], [10.235, 7.616, 11.632], [4.859, 0.7, 7.116], [0.03, 4.494, 9.074], [2.319, 6.955, 11.325], [5.181, 0.826, 12.576], [3.263, 0.778, 7.55], [5.823, 3.292, 9.125], [3.259, 4.668, 10.733], [3.914, 7.117, 8.596], [10.159, 9.804, 7.434], [2.488, 9.57, 9.738], [6.037, 6.415, 6.611], [4.265, 3.652, 8.577], [4.907, 3.311, 12.643], [2.498, 9.893, 11.329], [1.503, 3.77, 8.976], [3.776, 6.134, 11.274], [0.844, 1.93, 6.277], [7.196, 6.24, 7.77], [6.655, 10.052, 5.419], [10.175, 5.834, 5.29], [2.946, 1.939, 11.559], [9.523, 3.792, 10.153], [2.39, 1.992, 6.84], [8.756, 9.814, 11.67], [1.944, 0.754, 12.046], [7.415, 8.677, 5.813], [7.544, 7.613, 12.204], [6.074, 2.496, 14.962], [2.873, 0.572, 9.131], [9.21, 0.554, 7.946], [8.287, 7.394, 8.188], [4.887, 3.416, 14.258], [6.299, 2.237, 5.555], [8.869, 8.301, 5.169], [0.908, 7.259, 10.541], [10.222, 1.77, 7.476], [6.884, 3.971, 10.166], [3.573, 8.62, 9.035], [4.572, 2.011, 11.652], [7.6, 8.695, 7.456], [9.127, 0.622, 9.533], [2.43, 9.941, 7.08], [8.192, 3.628, 11.116], [8.259, 3.035, 16.896], [0.809, 8.168, 17.586], [6.231, 5.373, 19.245], [6.276, 9.012, 22.82], [6.397, 3.894, 16.639], [2.722, 0.189, 19.107], [2.778, 9.015, 22.822], [8.049, 0.233, 17.159], [8.411, 8.018, 17.369], [4.552, 6.784, 14.888], [7.588, 5.486, 17.064], [4.523, 6.609, 20.817], [10.101, 9.023, 15.314], [4.571, 4.862, 17.212], [4.521, 2.612, 22.394], [9.774, 6.573, 22.779], [1.025, 9.334, 21.009], [2.775, 3.76, 22.831], [6.134, 7.88, 18.671], [6.272, 1.319, 22.765], [4.671, 6.134, 12.595], [2.775, 10.449, 21.288], [1.017, 1.364, 20.809], [6.277, 10.45, 21.292], [4.521, 1.359, 20.808], [1.024, 0.286, 16.996], [9.776, 10.453, 21.295], [9.776, 9.017, 22.826], [9.758, 5.676, 18.953], [4.526, 9.332, 21.003], [8.025, 1.363, 20.812], [4.526, 7.866, 22.398], [1.043, 1.673, 18.49], [8.068, 1.628, 18.564], [1.022, 2.611, 22.399], [9.704, 9.554, 17.22], [6.27, 3.76, 22.821], [1.273, 6.639, 18.82], [7.72, 6.663, 18.746], [9.814, 4.363, 17.203], [8.028, 7.866, 22.399], [6.306, 0.268, 19.184], [6.273, 5.2, 21.298], [2.773, 5.201, 21.304], [4.552, 6.506, 18.591], [3.527, 3.039, 15.069], [1.025, 7.868, 22.404], [9.773, 1.321, 22.769], [2.439, 9.009, 15.524], [1.269, 5.535, 17.161], [0.868, 3.084, 16.815], [9.775, 5.203, 21.305], [8.028, 6.612, 20.816], [2.818, 9.24, 17.478], [9.829, 0.175, 19.075], [6.068, 2.578, 18.136], [8.025, 4.086, 21.012], [8.029, 9.334, 21.006], [2.812, 5.364, 19.215], [2.775, 6.572, 22.775], [2.948, 7.867, 18.942], [2.771, 1.318, 22.759], [1.024, 4.087, 21.017], [6.278, 6.57, 22.769], [4.524, 1.33, 18.678], [4.494, 10.457, 17.107], [4.52, 4.083, 21.006], [8.023, 2.614, 22.398], [9.772, 3.762, 22.831], [2.721, 4.121, 16.605], [2.987, 2.598, 18.13], [1.021, 6.614, 20.821], [6.879, 1.269, 13.591], [8.198, 6.841, 15.719], [5.519, 4.83, 14.766], [8.018, 4.503, 12.412], [6.651, 7.018, 14.645], [9.831, 2.762, 18.827], [6.531, 8.627, 13.548], [2.777, 5.775, 15.118], [4.301, 7.594, 16.786], [6.412, 9.528, 17.551], [4.3, 10.399, 14.561], [8.325, 1.969, 11.665], [0.992, 7.077, 15.47], [1.055, 10.298, 15.019], [2.091, 0.567, 13.635], [6.72, 5.864, 12.868], [9.771, 5.709, 15.626]]}, "structure_after_r2SCAN": {"cell_angstrom": [10.5, 10.5, 28.0], "elements": "Si O O Si O O Si O O O O O O O O O O O Si Si O Si O O O O Si Si O O Si O O Si Si O Si O Si Si O O O O Si Si O O O O O O O Si Si O O O Si Si Si O O Si O O O Si O O O Si O O O O Hf O O O O Hf O O O O Hf O O O O O O Hf O Hf O O Hf O O O O Hf Hf Hf Hf Hf O Hf Hf Hf Hf O Hf Hf Hf O Hf O O O O Hf O Hf O O O O O O O O O O Hf O O Hf O Hf O O Mg Mg O O O O Mg O O Mg Y O Y Mg O Mg O", "tags": "00100110100011011001000010011011101100100111100001101101110010010111010111121121111211222212122221221222112121112122112211122111221212221122211211111111111111111", "positions_angstrom": [[9.808, 4.388, 5.964], [6.827, 3.411, 7.758], [0.354, 5.959, 9.673], [0.954, 9.727, 6.412], [6.502, 7.398, 5.416], [4.708, 6.605, 9.936], [2.949, 4.45, 9.119], [2.878, 5.903, 8.32], [8.512, 7.807, 9.718], [0.759, 0.532, 5.426], [5.803, 4.938, 5.968], [9.678, 7.114, 7.42], [4.484, 8.394, 13.541], [0.383, 1.109, 11.434], [9.866, 4.404, 7.579], [1.135, 8.575, 9.544], [6.408, 10.07, 14.595], [4.779, 7.23, 7.253], [6.358, 0.833, 6.4], [9.334, 0.771, 11.077], [8.28, 4.0, 5.57], [10.03, 7.358, 5.857], [0.396, 3.266, 5.472], [7.738, 0.859, 7.299], [5.421, 1.924, 9.966], [0.888, 8.255, 5.731], [6.811, 3.658, 6.162], [8.785, 8.204, 11.285], [10.289, 7.628, 11.618], [4.859, 0.7, 7.116], [0.032, 4.467, 9.062], [2.344, 6.974, 11.269], [5.264, 0.689, 12.373], [3.263, 0.778, 7.55], [5.838, 3.264, 9.082], [3.205, 4.668, 10.703], [3.914, 7.117, 8.596], [10.159, 9.804, 7.434], [2.469, 9.549, 9.697], [6.037, 6.415, 6.611], [4.265, 3.652, 8.577], [5.07, 3.206, 12.339], [2.422, 9.905, 11.278], [1.501, 3.749, 8.935], [3.772, 6.113, 11.2], [0.844, 1.93, 6.277], [7.196, 6.24, 7.77], [6.655, 10.052, 5.419], [10.175, 5.834, 5.29], [3.062, 1.928, 11.316], [9.518, 3.733, 10.101], [2.39, 1.992, 6.84], [8.836, 9.83, 11.669], [1.962, 0.869, 11.856], [7.415, 8.677, 5.813], [7.594, 7.611, 12.145], [6.082, 2.45, 14.732], [2.857, 0.555, 9.114], [9.21, 0.554, 7.946], [8.287, 7.394, 8.188], [4.972, 3.374, 13.944], [6.299, 2.237, 5.555], [8.869, 8.301, 5.169], [0.922, 7.241, 10.497], [10.222, 1.77, 7.476], [6.853, 3.935, 10.177], [3.596, 8.62, 9.047], [4.69, 1.88, 11.437], [7.6, 8.695, 7.456], [9.07, 0.6, 9.516], [2.43, 9.941, 7.08], [8.201, 3.611, 11.082], [8.273, 3.107, 16.436], [0.814, 8.253, 17.121], [6.216, 5.457, 18.714], [6.277, 9.07, 22.304], [6.445, 4.017, 16.29], [2.717, 0.268, 18.628], [2.779, 9.072, 22.306], [8.11, 0.361, 16.62], [8.525, 8.08, 16.962], [4.54, 6.718, 14.59], [7.734, 5.547, 16.628], [4.524, 6.667, 20.302], [10.038, 9.086, 14.843], [4.586, 5.085, 16.663], [4.522, 2.669, 21.878], [9.776, 6.631, 22.263], [1.026, 9.392, 20.493], [2.776, 3.818, 22.316], [6.132, 7.961, 17.99], [6.273, 1.376, 22.249], [4.724, 6.074, 12.463], [2.776, 10.507, 20.773], [1.018, 1.421, 20.293], [6.278, 10.507, 20.776], [4.522, 1.416, 20.292], [0.992, 0.38, 16.548], [9.777, 10.511, 20.779], [9.777, 9.074, 22.311], [9.781, 5.732, 18.478], [4.527, 9.39, 20.487], [8.026, 1.42, 20.297], [4.528, 7.923, 21.883], [1.057, 1.779, 18.015], [8.078, 1.696, 18.079], [1.023, 2.669, 21.883], [9.71, 9.645, 16.775], [6.271, 3.818, 22.306], [1.261, 6.704, 18.32], [7.711, 6.765, 18.258], [9.811, 4.468, 16.712], [8.029, 7.923, 21.883], [6.31, 0.31, 18.63], [6.274, 5.258, 20.782], [2.774, 5.258, 20.788], [4.526, 6.643, 18.118], [3.572, 3.113, 14.695], [1.026, 7.925, 21.888], [9.774, 1.378, 22.254], [2.348, 9.106, 15.068], [1.259, 5.632, 16.653], [0.88, 3.172, 16.356], [9.776, 5.261, 20.789], [8.029, 6.669, 20.301], [2.737, 9.292, 17.061], [9.803, 0.234, 18.606], [6.079, 2.678, 17.739], [8.027, 4.143, 20.496], [8.03, 9.392, 20.49], [2.805, 5.411, 18.679], [2.776, 6.63, 22.259], [2.902, 7.962, 18.57], [2.772, 1.376, 22.244], [1.025, 4.144, 20.501], [6.279, 6.627, 22.254], [4.541, 1.378, 18.175], [4.4, 10.54, 16.604], [4.521, 4.14, 20.491], [8.024, 2.672, 21.883], [9.773, 3.82, 22.315], [2.708, 4.201, 16.185], [3.013, 2.677, 17.663], [1.022, 6.672, 20.305], [6.892, 1.125, 13.563], [8.308, 6.982, 15.301], [5.661, 4.787, 14.378], [8.109, 4.526, 12.35], [6.604, 7.043, 14.484], [9.838, 2.83, 18.354], [6.439, 8.614, 13.353], [2.744, 5.769, 14.63], [4.06, 7.703, 16.37], [6.398, 9.684, 16.753], [4.135, 10.328, 14.252], [8.321, 1.961, 11.641], [1.018, 7.132, 14.947], [0.968, 10.388, 14.62], [2.103, 0.796, 13.437], [6.765, 5.817, 12.772], [9.807, 5.79, 15.106]]}, "run_times": ["melt and quench of 2 cells with the learned potential PET-MAD, 64 runs (161 atoms): 2,203 to 5,291 s each on 4 vCPUs (AMD EPYC, Intel Xeon).", "r²SCAN relaxation, 128 runs (161 atoms): 107 to 1,640 s each on 16 vCPUs (AMD EPYC, Intel Xeon).", "HSE06 single point, 4 runs (161 atoms): 355 to 599 s each on 16 vCPUs (AMD EPYC)."]}